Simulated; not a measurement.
{"formula": "AgCdAlTe3", "space_group": "Cm", "property": "shifts of the vibrations at Γ with pressure", "method": {"name": "harmonic modes at Γ, from force constants by displacements in r²SCAN+rVV10, in cells with 2% less and more volume, with the shape and atoms relaxed", "program": "The DFT code, with our own scripts for the modes and their slopes", "known_error": "In our tests on 14 insulators without moments, half of 62 measured slopes, all under 10 cm⁻¹ per GPa, were met within 0.4, and nine in ten within 1.1."}, "notes": ["A Grüneisen parameter is −d ln ν/d ln V, and a slope is that times the frequency over the bulk modulus, both at zero pressure and 0 K.", "Under 50 cm⁻¹ neither a Grüneisen parameter nor a slope counts as a value, since a small error in the forces can change them much.", "In our tests, two codes' Grüneisen parameters differed by up to 0.15 for lines above 170 cm⁻¹, and mostly by up to 0.4 for those from 90 to 150, and none under 90 was compared. For a line near 90 cm⁻¹ that pressure softens fast, they were −5.9 and −4.4.", "Polar modes are taken at their transverse frequencies.", "The cell's angles change too, so the axes' changes needn't add up to the volume's.", "The values leave out spin–orbit coupling.", "The remaining notes are on the crystal's structure and ground state.", "r²SCAN+rVV10 puts Cu's and Ag's filled d levels too high, so such a compound's gap is typically 0.6 to 1.1 eV too narrow, and can close."], "structure": {"cell": {"a": 14.828, "b": 4.427, "c": 6.434, "beta": 115.74}, "sites": [["Ag", "2a", 0, 0, 0], ["Cd", "2a", 0.3283, 0, 0.3257], ["Al", "2a", 0.6595, 0, 0.6421], ["Te", "2a", 0.1602, 0, 0.8833], ["Te", "2a", 0.5014, 0, 0.2558], ["Te", "2a", 0.8242, 0, 0.5899]], "relaxed_in": "r²SCAN+rVV10", "starting_structure": "a calculated one, made by putting other elements into a structure from the Materials Project or the Crystallography Open Database and relaxing it with the learned potential PET-OMat"}, "values": {"highest_mode_slope_cm-1_per_GPa": 7.9, "highest_mode_gruneisen_parameter": 1.11, "least_gruneisen_parameter_of_modes_from_50_cm-1": -1.5, "modes": [{"frequency_cm-1": 27, "symmetry": "A″", "allowed_in": "Raman and infrared", "gruneisen_parameter": null, "slope_cm-1_per_GPa": null, "kinetic_energy_and_motion": "Te 43%, Ag 34%, Cd 23%"}, {"frequency_cm-1": 52, "symmetry": "A′", "allowed_in": "Raman and infrared", "gruneisen_parameter": -0.3, "slope_cm-1_per_GPa": -0.3, "kinetic_energy_and_motion": "Ag 41%, Te 33%, Cd 24%"}, {"frequency_cm-1": 53, "symmetry": "A″", "allowed_in": "Raman and infrared", "gruneisen_parameter": -1.5, "slope_cm-1_per_GPa": -1.8, "kinetic_energy_and_motion": "Te 67%, Cd 16%"}, {"frequency_cm-1": 61, "symmetry": "A′", "allowed_in": "Raman and infrared", "gruneisen_parameter": 0.0, "slope_cm-1_per_GPa": 0.0, "kinetic_energy_and_motion": "Te 41%, Ag 29%, Cd 26%"}, {"frequency_cm-1": 106, "symmetry": "A′", "allowed_in": "Raman and infrared", "gruneisen_parameter": 1.8, "slope_cm-1_per_GPa": 4.0, "kinetic_energy_and_motion": "Te 60%, Ag 22%, Cd 17%"}, {"frequency_cm-1": 116, "symmetry": "A′", "allowed_in": "Raman and infrared", "gruneisen_parameter": 2.4, "slope_cm-1_per_GPa": 5.9, "kinetic_energy_and_motion": "Te 39%, Ag 37%, Cd 21%"}, {"frequency_cm-1": 122, "symmetry": "A′", "allowed_in": "Raman and infrared", "gruneisen_parameter": 2.1, "slope_cm-1_per_GPa": 5.6, "kinetic_energy_and_motion": "Te 67%, Ag 26%"}, {"frequency_cm-1": 138, "symmetry": "A″", "allowed_in": "Raman and infrared", "gruneisen_parameter": 1.9, "slope_cm-1_per_GPa": 5.7, "kinetic_energy_and_motion": "Te 55%, Ag 43%"}, {"frequency_cm-1": 141, "symmetry": "A′", "allowed_in": "Raman and infrared", "gruneisen_parameter": 1.3, "slope_cm-1_per_GPa": 4.0, "kinetic_energy_and_motion": "Te 97%"}, {"frequency_cm-1": 146, "symmetry": "A″", "allowed_in": "Raman and infrared", "gruneisen_parameter": 1.7, "slope_cm-1_per_GPa": 5.3, "kinetic_energy_and_motion": "Te 57%, Cd 42%"}, {"frequency_cm-1": 147, "symmetry": "A′", "allowed_in": "Raman and infrared", "gruneisen_parameter": 1.8, "slope_cm-1_per_GPa": 5.7, "kinetic_energy_and_motion": "Te 63%, Cd 30%"}, {"frequency_cm-1": 157, "symmetry": "A′", "allowed_in": "Raman and infrared", "gruneisen_parameter": 1.7, "slope_cm-1_per_GPa": 5.7, "kinetic_energy_and_motion": "Te 56%, Cd 41%"}, {"frequency_cm-1": 242, "symmetry": "A″", "allowed_in": "Raman and infrared", "gruneisen_parameter": 2.07, "slope_cm-1_per_GPa": 10.7, "kinetic_energy_and_motion": "Al 83%, Te 17%; stretches Al–Te"}, {"frequency_cm-1": 309, "symmetry": "A′", "allowed_in": "Raman and infrared", "gruneisen_parameter": 1.11, "slope_cm-1_per_GPa": 7.4, "kinetic_energy_and_motion": "Al 89%; stretches Al–Te"}, {"frequency_cm-1": 332, "symmetry": "A′", "allowed_in": "Raman and infrared", "gruneisen_parameter": 1.11, "slope_cm-1_per_GPa": 7.9, "kinetic_energy_and_motion": "Al 88%; stretches Al–Te"}], "bulk_modulus_GPa": 47, "percent_change_of_axes_for_1_percent_of_volume": {"a": 0.31, "b": 0.37, "c": 0.3}}, "ground_state": {"method": "r²SCAN+rVV10", "program": "dft", "energy_above_hull_meV_per_atom": 20, "magnetic_order": "none"}, "notes_on_the_results": {"notes": ["A separate calculation of its harmonic spectrum, by frozen waves, found no imaginary mode at its own wavevectors."]}, "run_times": {"this_property": ["r²SCAN+rVV10 relaxation in a fixed cell, 7 runs (6 atoms, 192 k-points): from 7 s (1 step) to 20 s (5 steps) on 16 vCPUs (AMD EPYC), summing to 1.8 min.", "r²SCAN+rVV10 finite-difference Γ-point phonons with their ground state, 4 runs (6 atoms): from 71 s (135 k-points) to 4.6 min (480 k-points) on 16 vCPUs, summing to 14 min.", "Together these used 4.1 vCPU-hours."]}}